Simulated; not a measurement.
{"formula": "WMo2Te4Se2", "space_group": "P3m1", "property": "dielectric response", "method": {"name": "r²SCAN perturbation theory for the field, and r²SCAN+rVV10 finite displacements for the vibrations, at 0 K", "program": "dft", "known_error": "In our tests against measurements, in r²SCAN, electronic permittivities over 5, in transition metals' compounds, were typically 16% too high (12 crystals), and static ones under 20 in those compounds were 13% off (10, mostly measured at room temperature)."}, "notes": ["In our tests on crystals that have gaps under 1.5 eV and no Pb or Bi, the electronic permittivity was up to 40% off.", "The indices and the reflectance, at normal incidence, hold well below the gap and above the vibrations, and the polarisability is by Clausius and Mossotti's relation. A single permittivity is a mean over directions, and the single index and the reflectance follow from the mean electronic permittivity. The principal indices are listed lowest first, and the birefringence is their spread.", "Tensors have x along a and y in the plane of a and b, and a Born tensor is that of the atom at its site's listed position, with a row for each direction of the field. An element's sites are numbered in the structure's order.", "The listed frequencies are harmonic, at Γ and transverse, with each degenerate set given once. Stability away from Γ wasn't calculated.", "The values leave out spin–orbit coupling.", "The remaining notes are on the crystal's structure and ground state.", "Without spin–orbit coupling, a narrow gap in r²SCAN+rVV10 of a compound of Sb, Te, Hg or Tl can be too wide as well as too narrow."], "caution": "Some of these results are doubtful; see the notes after them.", "structure": {"cell": {"a": 3.451, "c": 21.477}, "sites": [["W", "1a", 0, 0, 0], ["Mo", "1a", 0, 0, 0.348], ["Mo", "1b", "1/3", "2/3", 0.6826], ["Te", "1a", 0, 0, 0.5974], ["Te", "1a", 0, 0, 0.7677], ["Te", "1b", "1/3", "2/3", 0.2629], ["Te", "1b", "1/3", "2/3", 0.4332], ["Se", "1b", "1/3", "2/3", 0.0752], ["Se", "1b", "1/3", "2/3", 0.9248]], "relaxed_in": "r²SCAN+rVV10", "starting_structure": "a calculated one from the Alexandria database"}, "values": {"static_permittivity": 14.5, "electronic_permittivity": 13.7, "ionic_permittivity": 0.8, "refractive_index": 3.7, "principal_refractive_indices": [2.561, 4.152, 4.152], "birefringence": 1.592, "reflectance_below_the_gap": 0.33, "electronic_polarisability_Å3_per_formula_unit": 42.8, "static_permittivity_tensor": [[18.4, 0, 0], [0, 18.4, 0], [0, 0, 6.63]], "electronic_permittivity_tensor": [[17.2, 0, 0], [0, 17.2, 0], [0, 0, 6.56]], "born_charges_e": [{"site": "W", "mean": -0.84, "tensor": [[-0.93, 0, 0], [0, -0.93, 0], [0, 0, -0.67]]}, {"site": "Mo1", "mean": -2.43, "tensor": [[-3.19, 0, 0], [0, -3.19, 0], [0, 0, -0.92]]}, {"site": "Mo2", "mean": -2.44, "tensor": [[-3.2, 0, 0], [0, -3.2, 0], [0, 0, -0.91]]}, {"site": "Te1", "mean": 1.22, "tensor": [[1.6, 0, 0], [0, 1.6, 0], [0, 0, 0.45]]}, {"site": "Te2", "mean": 1.22, "tensor": [[1.6, 0, 0], [0, 1.6, 0], [0, 0, 0.45]]}, {"site": "Te3", "mean": 1.21, "tensor": [[1.59, 0, 0], [0, 1.59, 0], [0, 0, 0.46]]}, {"site": "Te4", "mean": 1.21, "tensor": [[1.6, 0, 0], [0, 1.6, 0], [0, 0, 0.44]]}, {"site": "Se1", "mean": 0.42, "tensor": [[0.46, 0, 0], [0, 0.46, 0], [0, 0, 0.33]]}, {"site": "Se2", "mean": 0.44, "tensor": [[0.47, 0, 0], [0, 0.47, 0], [0, 0, 0.37]]}], "infrared_active_frequencies_cm-1": [6, 20, 28, 31, 120, 121, 166, 175, 177, 233, 241, 241, 248, 292, 295, 296], "permittivity_that_each_adds": [0.0, 0.0, 0.0, 0.0, 0.0, 0.0, 0.0, 0.0, 0.0, 0.02, 0.43, 0.32, 0.0, 0.01, 0.01, 0.0], "other_optical_frequencies_cm-1": [], "highest_polar_longitudinal_frequency_cm-1": 296}, "ground_state": {"method": "r²SCAN+rVV10", "program": "dft", "energy_above_hull_meV_per_atom": 42, "magnetic_order": "none"}, "notes_on_the_results": {"notes": ["The least direct gap is only 0.60 eV in r²SCAN+rVV10, whose gaps are usually too narrow, so the electronic permittivity and the figures that grow with it may be too large. In our tests r²SCAN's ε∞ was 7% above measurement in GaAs, but 29% in Cu₂O, whose band edge has d states.", "Of the 0.80 that the ions add to the mean permittivity, 0.43 comes from the vibration at 241 cm⁻¹ (kinetic energy 73% Mo and 27% Te) and 0.32 from that at 241 cm⁻¹ (73% Mo and 27% Te). The polar vibrations' mean frequency, weighted by what each adds and taken over inverse squares, is 243 cm⁻¹. That leaves out those under 241 cm⁻¹, which together add only 0.03.", "The lowest optical vibration's kinetic energy is 34% Te, 29% W, 25% Se and 13% Mo, and the highest one's 73% Mo and 27% Te.", "The lowest frequency is too near zero to tell whether the crystal would distort, since for such a vibration a real one under 20 cm⁻¹ can't be told from an imaginary one.", "In this method a strain lowers the structure's energy, so it is mechanically unstable, and these values are for it undistorted."]}, "run_times": {"this_property": ["r²SCAN+rVV10 finite-difference Γ-point phonons with their ground state (9 atoms, 225 k-points): 64 s on 16 vCPUs (AMD EPYC).", "r²SCAN DFPT permittivity and Born charges with their ground state (9 atoms, 225 k-points, further k-points of its own for the field's response): 65 s on 16 vCPUs (Intel Xeon).", "Together these used 34 vCPU-minutes."]}}